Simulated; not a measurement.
{"formula": "K2Mn(SeO4)2·2H2O", "space_group": "P-1", "property": "band gap and magnetic moments under pressure", "method": {"name": "r²SCAN+U (U = 1.7 eV on Mn), from cells of slightly less and more volume with the shape and atoms relaxed, at 0 K", "program": "dft", "known_error": "In our tests of r²SCAN on nine mostly stiff crystals without moments, the gap's dE/d ln V was on average 1.0 eV from the measured one and its dE/dP 7 meV per GPa, though a soft crystal's error per GPa can be many times that, and those tests say nothing of a magnet's slopes."}, "notes": ["The remaining notes are on the crystal's structure and ground state.", "In our tests on oxides of divalent Mn or Ni, the gap in r²SCAN with a U was mostly too narrow, by up to 1.8 eV.", "r²SCAN+U can choose the wrong magnetic order, or give one to a crystal that really has none."], "caution": "Some of these results are doubtful; see the notes after them.", "structure": {"cell": {"a": 5.669, "b": 6.516, "c": 7.494, "alpha": 109.82, "beta": 97.27, "gamma": 105.22}, "sites": [["K", "2i", 0.2762, 0.6802, 0.2688], ["Mn", "1a", 0, 0, 0], ["H", "2i", 0.1324, -0.0163, 0.6801], ["H", "2i", 0.1478, 0.1546, 0.3976], ["Se", "2i", 0.3653, 0.6915, 0.7723], ["O", "2i", 0.0331, 1.0085, 0.2988], ["O", "2i", 0.1577, 0.7186, 0.9094], ["O", "2i", 0.269, 0.4273, 0.6091], ["O", "2i", 0.3967, 0.881, 0.6697], ["O", "2i", 0.3627, 0.2635, 0.0847]], "relaxed_in": "r²SCAN+U (U = 1.7 eV on Mn)", "starting_structure": "a measured one from the Crystallography Open Database"}, "values": {"gap_slope_with_pressure_meV_per_GPa": -14.8, "gap_slope_with_log_volume_eV": 0.42, "least_direct_gap_slope_with_log_volume_eV": 0.37, "log_moment_slope_with_log_volume": 0.01, "hydrostatic_bulk_modulus_GPa": 28.5}, "ground_state": {"method": "r²SCAN+U", "program": "dft", "energy_above_hull_meV_per_atom": 0, "band_gap_eV": 3.1, "magnetic_order": "antiferromagnetic"}, "notes_on_the_results": {"notes": ["With 2% less and more volume (steps of 0.02 in ln V), and the shape and atoms relaxed, in the same magnetic order, the pressure changes by +0.60 and −0.54 GPa, which is a bulk modulus of 28.5 GPa. Each 1% of volume changes a by 0.12%, b by 0.46% and c by 0.57%, and the angles too.", "The r²SCAN+U gap changes by −10 meV when squeezed and by +7 meV when stretched, so dE/d ln V is 0.42 eV and dE/dP is −14.8 meV per GPa.", "The least direct gap changes by −8 meV when squeezed and by +6 meV when stretched, so its dE/d ln V is 0.37 eV and its dE/dP is −13.0 meV per GPa.", "The integral of the spin density's size, which is 0.26 μB per atom, changes by −0.02% when squeezed and by +0.02% when stretched, so d ln m/d ln V is 0.01.", "A slope of under 1 eV in the volume is within the method's error, so even its sign is unsure."]}, "run_times": {"this_property": ["r²SCAN+U relaxation in a fixed cell, 11 runs (38 atoms, 96 k-points, spin-polarised): from 1.8 min (4 steps) to 2.7 min (5 steps) on 16 vCPUs (AMD EPYC), summing to 24 min.", "r²SCAN+U single point with band energies, 3 runs (38 atoms, 96 k-points, bands at 48 k-points, spin-polarised): 52 to 57 s each on 16 vCPUs (AMD EPYC), summing to 2.7 min.", "Together these used 7.1 vCPU-hours."]}}